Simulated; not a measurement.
{"formula": "TaRhPt3", "space_group": "C2/c", "property": "orbital make-up of the electronic states", "method": {"name": "r²SCAN, with Löwdin's projections of the states", "program": "our DFT code", "known_error": "In our tests on 61 crystals, our DFT code and VASP agreed within 0.05 eV on a centre and 1 point on a share nine times in ten, but another choice of orbitals often changes a share by 10 to 60% of itself, and typically moves a centre by 0.1 eV, or by 0.3 for an early metal's d and 0.7 for a metal's p."}, "notes": ["Our DFT code projects the states on free atoms' orbitals, made orthogonal by Löwdin's method, and our own script averages over energy, so counts and shares are approximate.", "A shell's centre is the mean energy of the middle 80% of its filled states, over all its element's atoms, and its marks are the means around their 10% and 90% points. Its count includes its share of the bonds, so a formally empty shell has one too.", "Energies are from the Fermi level, and states are counted down to −12 eV, or −17 for Ta 5d. A shell may have gaps between its marks, so its centre is a mean and needn't be a level. Weight in a distant band can pull a mark far out, and the centre too.", "Densities of states are of both spins, and are converged to about 5%, except beside narrow peaks and in dips. Those at the Fermi level are averaged over about 0.1 eV, so beside a steep edge they take in its tail.", "The rest of the states lies in shells that aren't named, such as most elements' outer s, or in no orbital, as between the atoms. Most metals' empty p shells aren't projected on, so their neighbours' counts and shares take in part of that weight.", "These states are calculated without spin–orbit coupling, which would split Pt 5d and Ta 5d."], "structure": {"cell": {"a": 4.839, "b": 13.956, "c": 4.816, "beta": 110.33}, "sites": [["Ta", "4e", 0, 0.1511, 0.25], ["Rh", "4e", 0, 0.3481, 0.25], ["Pt", "4e", 0, 0.5522, 0.25], ["Pt", "4e", 0, 0.7476, 0.25], ["Pt", "4e", 0, 0.9466, 0.25]], "relaxed_in": "r²SCAN", "starting_structure": "a calculated one from the Alexandria database"}, "values": {"filled_shells": {"Ta 5d": {"electrons_per_atom": 3.8, "centre_eV": -3.56, "lower_mark_eV": -6.4, "upper_mark_eV": -0.7}, "Rh 4d": {"electrons_per_atom": 8.3, "centre_eV": -2.76, "lower_mark_eV": -5.7, "upper_mark_eV": -0.6}, "Pt 5d": {"electrons_per_atom": 8.9, "centre_eV": -3.83, "lower_mark_eV": -6.2, "upper_mark_eV": -1.2}}, "states_at_the_fermi_level_per_eV_per_atom": 0.98, "mean_states_per_eV_per_atom_in_ranges_from_the_fermi_level": {"−1.5 to 0 eV": 0.91, "−0.3 to 0 eV": 0.91, "0 to 0.3 eV": 0.8, "0 to 1.5 eV": 0.5}, "shares_at_the_fermi_level_percent": {"Pt 5d": 47, "Rh 4d": 28, "Ta 5d": 14, "the rest": 11}, "states_at_the_fermi_level_per_eV_per_atom_of_its_element": {"Ta 5d": 0.7, "Rh 4d": 1.37, "Pt 5d": 0.76}}, "ground_state": {"method": "r²SCAN", "program": "our DFT code", "energy_above_hull_meV_per_atom": 57, "magnetic_order": "none"}, "notes_on_the_results": {"notes": ["Within 1.5 eV of the Fermi level the density of states, per eV and atom and averaged over about 0.1 eV, is highest (1.31) at the lower end of that range. Within 1.5 eV of the Fermi level it is lowest (0.30) at +1.05 eV."]}, "run_times": {"this_property": ["Our DFT code, r²SCAN single point with density of states (10 atoms, 8×8×8 k-mesh, 15×15×15 k-mesh for the density of states): 50 s on 16 vCPUs (AMD EPYC)."]}}